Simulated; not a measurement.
{"formula": "Sr2YF8", "space_group": "P-1", "property": "dielectric response", "method": {"name": "r²SCAN finite displacements for the vibrations and the Born charges, by forces and Berry phases, and HSE06 perturbation theory for the electronic permittivity, at 0 K, in its magnetic order", "program": "dft", "known_error": "In our tests of this method on magnetic insulators in which HSE06 gave a value, most of them with a U, the electronic permittivity was typically 5% from the measured one (12 crystals, whose mean errors reached 10%), and the static one typically 7% (15, many measured at room temperature, whose mean errors reached 21%)."}, "notes": ["Perturbation theory here doesn't take r²SCAN with spin, so the electronic permittivity is HSE06's, on the same structure.", "The indices and the reflectance, at normal incidence, hold well below the gap and above the vibrations, and the polarisability is by Clausius and Mossotti's relation. A single permittivity is a mean over directions, and the single index and the reflectance follow from the mean electronic permittivity. The principal indices are listed lowest first, and the birefringence is their spread.", "Tensors have x along a and y in the plane of a and b, and a Born tensor is that of the atom at its site's listed position, with a row for each direction of the field. An element's sites are numbered in the structure's order.", "The listed frequencies are harmonic, at Γ and transverse, with each degenerate set given once, and a negative one is imaginary. Stability away from Γ wasn't calculated.", "The remaining notes are on the crystal's structure and ground state.", "Where the moments lie on non-metals, the gap in r²SCAN can be far narrower than a hybrid functional's.", "r²SCAN can choose the wrong magnetic order, or give one to a crystal that really has none."], "caution": "Some of these results are doubtful; see the notes after them.", "structure": {"cell": {"a": 6.807, "b": 6.942, "c": 7.457, "alpha": 64.7, "beta": 82.29, "gamma": 71.5}, "sites": [["Sr", "2i", 0.0058, 0.6349, 0.6804], ["Sr", "2i", 0.4777, 0.7851, 0.3529], ["Y", "1a", 0, 0, 0], ["Y", "1e", 0.5, 0.5, 0], ["F", "2i", 0.0724, 0.9862, 0.2873], ["F", "2i", 0.1445, 0.6145, 0.0004], ["F", "2i", 0.1812, 0.2294, 0.814], ["F", "2i", 0.2234, 0.5234, 0.4263], ["F", "2i", 0.2986, 0.0649, 0.5147], ["F", "2i", 0.3633, 0.8211, 0.0409], ["F", "2i", 0.3734, 0.2035, 0.2293], ["F", "2i", 0.3848, 0.5773, 0.7049]], "relaxed_in": "r²SCAN", "starting_structure": "a calculated one from the Alexandria database"}, "values": {"static_permittivity": null, "electronic_permittivity": 2.49, "ionic_permittivity": null, "refractive_index": 1.58, "principal_refractive_indices": [1.503, 1.517, 1.709], "birefringence": 0.207, "reflectance_below_the_gap": 0.05, "electronic_polarisability_Å3_per_formula_unit": 12.0, "static_permittivity_tensor": null, "electronic_permittivity_tensor": [[2.37, -0.03, -0.21], [-0.03, 2.28, 0.03], [-0.21, 0.03, 2.84]], "born_charges_e": [{"site": "Sr1", "mean": 2.38, "tensor": [[2.54, 0.01, 0.13], [-0.07, 2.51, 0.04], [-0.01, 0.11, 2.09]]}, {"site": "Sr2", "mean": 2.4, "tensor": [[2.42, -0.12, 0.1], [0.07, 2.5, 0.04], [0.48, 0.2, 2.29]]}, {"site": "Y1", "mean": 3.97, "tensor": [[3.92, -0.24, -0.39], [-0.26, 3.66, 0], [-0.67, 0.08, 4.32]]}, {"site": "Y2", "mean": 3.98, "tensor": [[3.8, 0.32, -0.14], [-0.16, 3.54, 0.16], [-0.52, -1.06, 4.59]]}, {"site": "F1", "mean": -1.32, "tensor": [[-1.19, 0.05, -0.09], [-0.02, -1.21, -0.19], [-0.03, -0.27, -1.55]]}, {"site": "F2", "mean": -1.28, "tensor": [[-1.4, 0.09, 0.04], [0.21, -1.26, -0.03], [0.06, 0.13, -1.17]]}, {"site": "F3", "mean": -1.32, "tensor": [[-1.41, -0.05, 0.46], [-0.08, -1.23, 0.19], [0.47, 0.08, -1.32]]}, {"site": "F4", "mean": -1.19, "tensor": [[-1.33, -0.01, -0.05], [-0.02, -1.14, -0.07], [-0.04, -0.13, -1.11]]}, {"site": "F5", "mean": -0.28, "tensor": [[-0.32, 0, -0.31], [0.02, -0.53, 0.09], [-0.4, 0.04, 0.01]]}, {"site": "F6", "mean": -1.37, "tensor": [[-1.33, 0.33, 0.03], [0.28, -1.46, -0.18], [0.15, -0.27, -1.33]]}, {"site": "F7", "mean": -0.73, "tensor": [[-0.67, -0.28, 0.15], [-0.13, -0.78, 0.18], [0.09, 0.59, -0.74]]}, {"site": "F8", "mean": -1.27, "tensor": [[-1.17, -0.07, -0.19], [-0.04, -1.01, -0.14], [-0.17, 0.01, -1.63]]}], "infrared_active_frequencies_cm-1": [-31, 77, 89, 104, 110, 116, 126, 142, 150, 158, 164, 172, 185, 196, 203, 216, 222, 229, 233, 237, 242, 251, 277, 295, 305, 309, 327, 332, 345, 362, 374, 385, 389], "permittivity_that_each_adds": null, "other_optical_frequencies_cm-1": [85, 105, 115, 119, 130, 144, 151, 161, 176, 185, 188, 193, 201, 217, 218, 230, 244, 247, 254, 268, 294, 301, 308, 346, 351, 361, 376, 383, 437, 450], "highest_polar_longitudinal_frequency_cm-1": 458}, "ground_state": {"method": "r²SCAN", "program": "dft", "energy_above_hull_meV_per_atom": 79, "magnetic_order": "antiferromagnetic", "kind_of_order_is_decided_in_this_method": false}, "notes_on_the_results": {"notes": ["The static permittivity is too unsure to count as a result. A polar vibration, at 31i cm⁻¹, is too near zero to tell whether the crystal would distort, since for such a vibration a real frequency under 38 cm⁻¹ can't be told from an imaginary one. From the electrons and the real vibrations alone, the static permittivity would be principal values of 9.03, 9.66 and 11.5, with a mean of 10.0. That leaves out a polar vibration that came out imaginary or at zero, so a real crystal's value may be far higher for a field along that vibration's dipole.", "The lowest optical vibration's kinetic energy is 55% F and 38% Y, and the highest one's 100% F.", "By site, the lowest vibration's kinetic energy is 31% Y1, 22% F2 and 11% F6.", "Where the gap without exact exchange is narrow or closed, as it is here, HSE06's electronic permittivity can be far off.", "The structure's symmetry forbids piezoelectricity.", "A comparison in PBEsol, on the crystal relaxed again, gave no result. In PBEsol the least direct gap is only 0.17 eV, under our limit of 0.3 eV, below which the response to a field may not be converged. That relaxation, and any run in PBEsol with phonons or Berry phases, count in this record's times, but not in its values.", "The remaining notes are on the crystal's structure and ground state.", "The crystal's relaxation began in space group C2/m with 11 atoms in the primitive cell, and didn't keep that symmetry.", "Against the structure on which the magnetic orders were first compared, the lowest one's relaxation strains the crystal by up to 4.1% and shifts atoms by up to 0.37 Å."]}, "run_times": {"this_property": ["r²SCAN finite-difference Γ-point phonons with their ground state (44 atoms, 72 k-points, spin-polarised): 2.8 h on 16 vCPUs (Intel Xeon).", "r²SCAN single point with Berry-phase polarisation, 67 runs (44 atoms, 96 k-points, spin-polarised): 80 s to 4.3 min each on 16 vCPUs, summing to 2.8 h.", "HSE06 single point (44 atoms, 18 k-points, spin-polarised): 2.5 min on 16 vCPUs (Intel Xeon).", "HSE06 DFPT permittivity and Born charges with their ground state (44 atoms, 18 k-points, further k-points of its own for the field's response, spin-polarised): 25 min on 32 vCPUs (Intel Xeon).", "PBEsol single point, 3 runs (44 atoms, spin-polarised): from 14 s (20 k-points) to 83 s (96 k-points) on 16 vCPUs (Intel Xeon), summing to 2.6 min.", "PBEsol relaxation (44 atoms, 36 k-points, spin-polarised, 9 steps): 67 s on 16 vCPUs (Intel Xeon).", "PBEsol single point with band energies, 2 runs (44 atoms, 72 k-points, spin-polarised): 2.5 min (bands at 130 k-points) and 2.5 min (bands at 67 k-points) on 16 vCPUs.", "Together these used 106 vCPU-hours."]}}